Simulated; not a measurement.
{"formula": "C7H9N2NaO6", "space_group": "P-1", "property": "band gap under pressure", "method": {"name": "r²SCAN+rVV10, from cells of slightly less and more volume with the shape and atoms relaxed, at 0 K", "program": "dft", "known_error": "In our tests of r²SCAN on nine mostly stiff crystals without moments, the gap's dE/d ln V was on average 1.0 eV from the measured one and its dE/dP 7 meV per GPa, though a soft crystal's error per GPa can be many times that."}, "notes": ["Its molecules, chains or layers are only weakly bound to one another, so the modulus, and any slope per GPa, is rough.", "The remaining notes are on the crystal's structure and ground state.", "The gap in r²SCAN+rVV10 is typically 20 to 30% too narrow, by our tests."], "structure": {"cell": {"a": 6.45, "b": 6.84, "c": 11.637, "alpha": 74.85, "beta": 85.62, "gamma": 66.86}, "sites": [["Na", "2i", 0.2262, 0.0805, 0.4406], ["C", "2i", 0.2091, 0.2002, 0.9507], ["C", "2i", 0.2291, 0.0363, 0.053], ["C", "2i", 0.2475, 0.1495, 0.8397], ["C", "2i", 0.2831, 0.8182, 0.0526], ["C", "2i", 0.3053, 0.9286, 0.8367], ["C", "2i", 0.3182, 0.7702, 0.9429], ["C", "2i", 0.3674, 0.8538, 0.7242], ["O", "2i", 0.1376, 0.2894, 0.1668], ["O", "2i", 0.163, 0.7546, 0.5199], ["O", "2i", 0.2118, 0.95, 0.2582], ["O", "2i", 0.2106, 0.4521, 0.3957], ["O", "2i", 0.3972, 0.6568, 0.7291], ["O", "2i", 0.3944, 0.985, 0.6314], ["N", "2i", 0.1903, 0.0962, 0.1665], ["N", "2i", 0.222, 0.3156, 0.7387], ["H", "2i", 0.0799, 0.535, 0.3407], ["H", "2i", 0.1628, 0.3678, 0.9557], ["H", "2i", 0.1914, 0.6388, 0.4785], ["H", "2i", 0.2659, 0.6922, 0.5892], ["H", "2i", 0.2468, 0.4468, 0.7506], ["H", "2i", 0.2988, 0.6935, 0.1345], ["H", "2i", 0.3004, 0.2579, 0.668], ["H", "2i", 0.3448, 0.435, 0.347], ["H", "2i", 0.3602, 0.6041, 0.9363]], "relaxed_in": "r²SCAN+rVV10", "starting_structure": "a measured one from the Crystallography Open Database"}, "values": {"gap_slope_with_pressure_meV_per_GPa": -77.7, "gap_slope_with_log_volume_eV": 1.73, "least_direct_gap_slope_with_log_volume_eV": 1.65, "hydrostatic_bulk_modulus_GPa": 22.3}, "ground_state": {"method": "r²SCAN+rVV10", "program": "dft", "energy_above_hull_meV_per_atom": 259, "band_gap_eV": 1.39, "magnetic_order": "none"}, "notes_on_the_results": {"notes": ["With 2% less and more volume (steps of 0.02 in ln V), and the shape and atoms relaxed, the pressure changes by +0.47 and −0.42 GPa, which is a bulk modulus of 22.3 GPa. Each 1% of volume changes a by 0.48%, b by 0.21% and c by 0.17%, and the angles too.", "The r²SCAN+rVV10 gap changes by −36 meV when squeezed and by +33 meV when stretched, so dE/d ln V is 1.73 eV and dE/dP is −77.7 meV per GPa.", "The least direct gap changes by −34 meV when squeezed and by +32 meV when stretched, so its dE/d ln V is 1.65 eV and its dE/dP is −74.2 meV per GPa.", "The remaining notes are on the crystal's structure and ground state.", "Its volume ends 5% smaller than in the measured structure from which it began. The calculation leaves out thermal and zero-point expansion."]}, "run_times": {"this_property": ["r²SCAN+rVV10 relaxation in a fixed cell, 11 runs (50 atoms, 90 k-points): from 22 s (1 step) to 4.1 min (9 steps) on 16 vCPUs, summing to 12 min.", "r²SCAN+rVV10 single point with band energies, 3 runs (50 atoms, 24 k-points): from 9 s (bands at 42 k-points) to 18 s (bands at 46 k-points) on 16 vCPUs (AMD EPYC), summing to 43 s.", "Together these used 3.4 vCPU-hours."]}}